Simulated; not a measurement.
{"formula": "HfCuB", "space_group": "Cmcm", "property": "optical response and colour of a metal", "method": {"name": "r²SCAN", "program": "dft", "known_error": "In our tests on 21 metals, its reflectance near 633 nm missed the measured one by 4 percentage points in the median, but by 19 to 28 in copper, TiN and AuAl₂, and in an earlier test by 38 in VN."}, "notes": ["The spectrum is that of independent particles, without local fields or spin–orbit coupling. The free electrons' damping isn't calculated, but taken as 0.1 eV. The transitions between bands are smeared by 0.1 eV, and their lifetimes, which would smooth peaks and dips, are left out.", "A reflectance is a flat surface's at normal incidence, and the colour is that of its mirror reflection in daylight. They and ε are means over polarisations. The film is free-standing and has that mean ε, and the sunlight is AM1.5G. The sphere is far smaller than the wavelength, and a value for a range is a mean over photon energy. The dip is the lowest clear local minimum from 390 to 750 nm, and its place is only rough.", "r²SCAN puts the filled d bands of Cu too high, so any transitions from them begin too low, in a true metal by some tenths of an eV.", "The lowest plasmon is taken as the first energy at which ε₁ rises through zero with an ε₂ under 2, or under 5 if that zero is sharp. The strongest peak of energy loss can lie far higher. Over 8 eV ε₁ often grazes zero, so the plasmon can be many eV wide, and another zero could have counted. Its energy hasn't been tested against measurement."], "values": {"unscreened_plasma_energy_of_free_electrons_eV": 4.03, "least_unscreened_plasma_energy_over_polarisations_eV": 1.99, "polarisation_of_plasmon_and_onset": "along c", "lowest_plasmon_eV": 19.18, "interband_onset_eV": null, "reflectance_percent": {"450 nm": 45, "550 nm": 46, "633 nm": 49, "650 nm": 49}, "permittivity_at_633_nm": {"ε1": 8.9, "ε2": 19}, "dip_in_reflectance": {"wavelength_nm": 520, "reflectance_percent": 44}, "interband_ε2": {"0.5 eV": 13, "0.75 eV": 12, "1 eV": 12, "1.25 eV": 12, "1.5 eV": 19, "2 eV": 19, "3 eV": 18, "5 eV": 9.1}, "colour_CIELAB": {"L*": 74, "a*": 3, "b*": 1, "C*": 3}, "sunlight_absorbed_by_an_opaque_piece_percent": 50, "daylight_through_a_10_nm_film_percent": 26, "width_of_hyperbolic_range_eV": 0.33, "absorption_of_a_small_sphere_in_water_um2_per_um3": {"400 to 700 nm": 11, "700 to 1350 nm": 5.1}, "mean_interband_ε2_from_800_to_2500_nm": 13}, "structure": {"cell": {"a": 3.441, "b": 13.787, "c": 3.13}, "sites": [["Hf", "4c", 0, 0.0962, 0.25], ["Cu", "4c", 0, 0.2927, 0.25], ["B", "4c", 0, 0.4676, 0.25]], "relaxed_in": "r²SCAN", "starting_structure": "a calculated one from the Alexandria database"}, "ground_state": {"method": "r²SCAN", "program": "dft", "energy_above_hull_meV_per_atom": 22, "magnetic_order": "none"}, "notes_on_the_results": {"notes": ["The free electrons' plasma energy is 4.03 eV (4.7 along a, 2.0 along b and 4.8 along c). The plasmon is given for light polarised along c, where the crystal conducts best. That polarisation's ε₁ first rises through zero at 1.04 eV, but with an ε₂ of 12 that is too damped to count as a plasmon. The lowest zero that is sharp, or has little loss, is the plasmon at 19.18 eV.", "Up to 8 eV, the mean ε₂ of the transitions between bands has local peaks of 20 at 1.7 eV and 18 at 3.1 eV. For light polarised along c, the ε₂ of the transitions between bands is already over 1 at 0.3 eV, the lowest energy that is looked at, so no onset is given. A clear window, in which it stays under 1 just above the plasmon, is looked for only where the plasmon lies under 5 eV.", "At 633 nm, by axis, ε is −0.40 + 17i along a, 19 + 27i along b and 8.0 + 14i along c. Depending on the polarisation, it reflects 51% along a, 54% along b and 42% along c, a contrast of 12 points.", "Between 0.5 and 5 eV, a small sphere of it in water absorbs with its most prominent peak at 1.02 eV, where its cross-section for each volume is 5.7 μm² per μm³ and ε is −0.72 + 12i for the polarisation that absorbs most. By 5 eV that cross-section has risen further, to 54. The sphere's plasmon needs ε₁ near −3.5 and a small ε₂.", "From 0.48 eV to 0.81 eV the crystal is hyperbolic: ε₁ is negative for one polarisation and positive for another, and in both larger in size than ε₂. The loss matters least at 0.68 eV, where ε is −25 + 23i along a, 21 + 13i along b and −28 + 15i along c. Its lower end is set by the positive ε₁, and just beyond it ε is 12 + 13i along b. Its upper end is set by the negative ε₁, and just beyond it ε is −12 + 13i along c."]}, "run_times": {"this_property": ["r²SCAN single point with independent-particle optics (6 atoms, 880 k-points, 440-point k-mesh for the optics, 84 bands, k·p interpolation between the k-points): 69 s on 4 vCPUs (AMD EPYC)."]}}